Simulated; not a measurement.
{"series": "Capture at the levels of v_C–v_C in 4H-SiC", "what_changes": "the charge", "about": "These values are gathered from the members' own records, and the series may have further members that aren't given here. A pair of members is compared in the methods that have both. The methods disagree on it if two put it in opposite orders, each by more than any stated margin, and it's otherwise too close to tell if one is within that margin. Signs are counted likewise. A percentage is null where the mean size is within the margin. Agreement between methods doesn't show that they're right.", "quantities": [{"quantity": "the level above the valence band, in eV", "methods_and_checks": ["DFT, in supercells of 120 to 224 sites, with the screened hybrid HSE06, r²SCAN with 1/ε∞ of exact exchange (DD-r²SCAN), the middle-range hybrid HISS and plain r²SCAN. Each has its own band edges and its own curves, along the line between the two charges' minima. A small v is a vacancy. HSE06's levels passed their lab check, missing 55 measured ones, mostly in Si, Ge and GaN, by 0.13 eV on average (10% of the gap), while HISS's and r²SCAN's failed it. HSE06's differences within a host missed by 0.14 eV, nearly their own mean size, its only three in oxides were about 0.4 eV too shallow, and no gate oxide or silicon nitride was checked."], "members": [{"member": "(+3/+2)", "note": "It lies on the hexagonal site of C and the quasi-cubic site of C. Its own record has further notes.", "HISS": 0.73}, {"member": "(+2/+1)", "note": "It lies on the hexagonal site of C and the quasi-cubic site of C.", "HSE06": 1.29, "DD-r²SCAN": 1.36, "HISS": 1.6, "r²SCAN": 0.86}, {"member": "(+1/0)", "note": "It lies on the quasi-cubic site of C and the quasi-cubic site of C.", "HSE06": 1.68, "DD-r²SCAN": 1.85, "HISS": 2.02, "r²SCAN": 1.31}, {"member": "(0/-1)", "note": "It lies on the quasi-cubic site of C and the quasi-cubic site of C.", "HSE06": 2.38, "DD-r²SCAN": 2.48, "HISS": 2.73, "r²SCAN": 1.94}, {"member": "(-1/-2)", "note": "It lies on the quasi-cubic site of C and the quasi-cubic site of C.", "HSE06": 2.8, "DD-r²SCAN": 3.01, "HISS": 3.24, "r²SCAN": 2.42}]}, {"quantity": "the mean of the two charges' relaxation energies, in eV", "methods_and_checks": ["DFT, in supercells of 120 to 224 sites, with the screened hybrid HSE06, r²SCAN with 1/ε∞ of exact exchange (DD-r²SCAN), the middle-range hybrid HISS and plain r²SCAN. Each has its own band edges and its own curves, along the line between the two charges' minima. A small v is a vacancy. These missed their lab check: 20 in HSE06, mostly in GaN, were too large by 0.17 eV on average (53% of their mean), as an offset and not a factor, though changes within a host were good to 28%."], "members": [{"member": "(+3/+2)", "note": "It lies on the hexagonal site of C and the quasi-cubic site of C. Its own record has further notes.", "HSE06": 0.61, "DD-r²SCAN": 0.65, "r²SCAN": 0.58}, {"member": "(+2/+1)", "note": "It lies on the hexagonal site of C and the quasi-cubic site of C.", "HSE06": 0.55, "DD-r²SCAN": 0.55, "HISS": 0.6, "r²SCAN": 0.51}, {"member": "(+1/0)", "note": "It lies on the quasi-cubic site of C and the quasi-cubic site of C.", "HSE06": 0.49, "DD-r²SCAN": 0.52, "r²SCAN": 0.46}, {"member": "(0/-1)", "note": "It lies on the quasi-cubic site of C and the quasi-cubic site of C.", "DD-r²SCAN": 0.47, "HISS": 0.52, "r²SCAN": 0.41}, {"member": "(-1/-2)", "note": "It lies on the quasi-cubic site of C and the quasi-cubic site of C.", "HSE06": 0.42, "HISS": 0.5, "r²SCAN": 0.39}]}, {"quantity": "the classical barrier to capturing an electron, in eV, where the level is in the gap and the curves give one under 2.5", "methods_and_checks": ["DFT, in supercells of 120 to 224 sites, with the screened hybrid HSE06, r²SCAN with 1/ε∞ of exact exchange (DD-r²SCAN), the middle-range hybrid HISS and plain r²SCAN. Each has its own band edges and its own curves, along the line between the two charges' minima. A small v is a vacancy. These missed their lab check: half of 16 in HSE06 were 0.12 to 2.3 eV where the measured activation energy is under 0.09, so a high one doesn't show that the real capture is slow."], "members": [{"member": "(+3/+2)", "note": "It lies on the hexagonal site of C and the quasi-cubic site of C. Its own record has further notes. HSE06's is not found, as the level stops moving."}, {"member": "(+2/+1)", "note": "It lies on the hexagonal site of C and the quasi-cubic site of C. HSE06's, DD-r²SCAN's, HISS's and r²SCAN's rest on an extended curve."}, {"member": "(+1/0)", "note": "It lies on the quasi-cubic site of C and the quasi-cubic site of C. HSE06's, DD-r²SCAN's and HISS's rest on an extended curve."}, {"member": "(0/-1)", "note": "It lies on the quasi-cubic site of C and the quasi-cubic site of C. HSE06's, DD-r²SCAN's, HISS's and r²SCAN's rest on an extended curve.", "HSE06": 0.09, "r²SCAN": 0.06}, {"member": "(-1/-2)", "note": "It lies on the quasi-cubic site of C and the quasi-cubic site of C.", "HSE06": 0.0, "DD-r²SCAN": 0.01, "HISS": 0.0, "r²SCAN": 0.03}]}, {"quantity": "the classical barrier to capturing a hole, in eV, where the level is in the gap and the curves give one under 2.5", "methods_and_checks": ["DFT, in supercells of 120 to 224 sites, with the screened hybrid HSE06, r²SCAN with 1/ε∞ of exact exchange (DD-r²SCAN), the middle-range hybrid HISS and plain r²SCAN. Each has its own band edges and its own curves, along the line between the two charges' minima. A small v is a vacancy. These missed their lab check: half of 16 in HSE06 were 0.12 to 2.3 eV where the measured activation energy is under 0.09, so a high one doesn't show that the real capture is slow."], "members": [{"member": "(+3/+2)", "note": "It lies on the hexagonal site of C and the quasi-cubic site of C. Its own record has further notes.", "HSE06": 0.02, "DD-r²SCAN": 0.0, "HISS": 0.0}, {"member": "(+2/+1)", "note": "It lies on the hexagonal site of C and the quasi-cubic site of C."}, {"member": "(+1/0)", "note": "It lies on the quasi-cubic site of C and the quasi-cubic site of C. DD-r²SCAN's and HISS's rest on an extended curve."}, {"member": "(0/-1)", "note": "It lies on the quasi-cubic site of C and the quasi-cubic site of C. HSE06's is over 2.5."}, {"member": "(-1/-2)", "note": "It lies on the quasi-cubic site of C and the quasi-cubic site of C. HSE06's is over 2.5."}]}]}